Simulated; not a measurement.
{"formula": "Sc3IrO6", "space_group": "R-3", "property": "Seebeck coefficient against doping and temperature", "of": {"carriers": "electrons"}, "method": {"name": "Boltzmann equation at a constant relaxation time, on r²SCAN's bands with spin–orbit coupling", "program": "The DFT code and BoltzTraP2 26.3.1", "known_error": "In our only tests with gaps over 1 eV in r²SCAN, on three oxides and TiCoSb, whose gaps reach 2.2 eV, it fell short of all 14 measured coefficients, typically by a third."}, "notes": ["BoltzTraP2 interpolated the bands from 120 k-points that symmetry leaves distinct, and misses further points near the edges by about 1 meV.", "Each mass is that of one parabolic band with as many electrons and the same conductivity or Seebeck coefficient.", "The values without an axis are for grains of all orientations side by side.", "While one sign of carrier conducts, the coefficient depends on how the relaxation time changes with energy, and not on its length. The second set of values has scattering in proportion to the density of states, which in doped crystals missed measurements by more, nearly always falling short, and sometimes had the wrong sign.", "Doping only moves the Fermi level in the static crystal's bands, which is crude at 10²¹ per cm³. Phonon drag and polarons are left out, and whether the crystal can be so doped or so heated isn't calculated.", "The remaining notes are on the crystal's structure and ground state.", "In our tests on compounds of Rh, Ir, Pd, Pt or Au with oxygen or a halogen, the gap in r²SCAN was typically 30 to 50% narrower than HSE06's, which may itself be too wide.", "With spin–orbit coupling a gap in r²SCAN is usually too narrow, so it needn't be nearer the real one than the gap without."], "caution": "Some of these results are doubtful; see the notes after them.", "structure": {"cell": {"a": 8.851, "c": 10.367}, "sites": [["Sc", "18f", 0.0425, 0.2665, 0.2057], ["Ir", "3a", 0, 0, 0], ["Ir", "3b", 0, 0, 0.5], ["O", "18f", 0.0212, 0.2148, 0.4011], ["O", "18f", 0.0275, 0.1861, 0.8694]], "relaxed_in": "r²SCAN", "starting_structure": "a calculated one from the Alexandria database"}, "values": {"net_doping_per_cm3": [1e+18, 1e+19, 1e+20, 1e+21], "seebeck_coefficient_microvolt_per_K": {"300 K": [-756, -557, -359, -164], "600 K": [-803, -605, -406, -207], "900 K": [-827, -629, -430, -230]}, "seebeck_coefficient_with_scattering_by_density_of_states_microvolt_per_K": {"300 K": [-719, -520, -324, -143], "600 K": [-795, -597, -399, -204], "900 K": [-827, -628, -430, -232]}, "seebeck_coefficient_by_axis_microvolt_per_K": {"a": {"300 K": [-761, -562, -364, -169], "600 K": [-807, -608, -410, -209], "900 K": [-828, -630, -431, -231]}, "c": {"300 K": [-735, -537, -339, -141], "600 K": [-789, -590, -392, -193], "900 K": [-821, -623, -424, -226]}}, "conductivity_over_relaxation_time_1e18_per_ohm_m_s": {"300 K": [0.0063, 0.063, 0.62, 5.6], "600 K": [0.0043, 0.043, 0.43, 4.0], "900 K": [0.0033, 0.033, 0.33, 3.1]}, "conductivity_over_relaxation_time_by_axis_1e18_per_ohm_m_s": {"a": {"300 K": [0.0074, 0.074, 0.73, 6.7], "600 K": [0.0053, 0.053, 0.52, 4.9], "900 K": [0.0041, 0.041, 0.4, 3.8]}, "c": {"300 K": [0.004, 0.04, 0.39, 3.3], "600 K": [0.0023, 0.023, 0.23, 2.1], "900 K": [0.0017, 0.017, 0.17, 1.6]}}, "fermi_level_above_the_conduction_band_bottom_eV": {"300 K": [-0.17, -0.11, -0.05, 0.02], "600 K": [-0.4, -0.28, -0.16, -0.03], "900 K": [-0.63, -0.45, -0.28, -0.09]}, "conductivity_mass_in_electron_masses": {"300 K": [4.5, 4.5, 4.5, 5.1], "600 K": [6.6, 6.6, 6.6, 7.1], "900 K": [8.6, 8.6, 8.6, 9.2]}, "seebeck_mass_in_electron_masses": {"300 K": [7.6, 7.6, 7.6, 6.9], "600 K": [5.5, 5.5, 5.5, 5.1], "900 K": [4.4, 4.4, 4.4, 4.1]}, "highest_power_factor_over_relaxation_time_1e10_W_per_m_K2_s": {"300 K": 15, "600 K": 17, "900 K": 16}, "doping_at_that_power_factor_per_cm3": {"300 K": 8e+20, "600 K": 1e+21, "900 K": 1e+21}, "seebeck_coefficient_at_that_power_factor_microvolt_per_K": {"300 K": -186, "600 K": -207, "900 K": -230}, "gap_of_these_bands_eV": 2.35}, "ground_state": {"method": "r²SCAN", "program": "dft", "energy_above_hull_meV_per_atom": 74, "magnetic_order": "none"}, "notes_on_the_results": {"notes": ["The bands have a gap of 2.35 eV, against a gap of 2.51 eV without spin–orbit coupling.", "Within 0.3 eV of their bottom, the conduction bands have minima at the zone-boundary point k = (0.5, 0.5, 0) (3 valleys), at Γ (one valley, 0.01 eV higher), at the zone-boundary point k = (0, 1, 0.5) (one valley, 0.09 eV higher) and at Γ (one valley, 0.13 eV higher). Here k is in the reciprocal axes of the conventional cell. Valleys with a barrier of under 15 meV between them count as one.", "The highest power factor is sought among the dopings of 10¹⁷ to 10²¹ per cm³ that give the coefficient the carriers' own sign, and leave the Fermi level within 0.5 eV of the gap. At 600 and 900 K it is still rising at one of those limits."]}, "run_times": {"this_property": ["r²SCAN+SOC single point with band energies, 2 runs (20 atoms, 54 k-points): 14 s (bands at 35 k-points) and 46 s (bands at 117 k-points) on 16 vCPUs (AMD EPYC).", "BoltzTraP2, band interpolation and Boltzmann transport (20 atoms, 15 bands, 120 irreducible k-points): 5 s on 4 vCPUs (AMD EPYC).", "BoltzTraP2, band interpolation and search for valleys (20 atoms, 15 bands, 120 irreducible k-points): 2 s on 4 vCPUs (AMD EPYC).", "Together these used 16 vCPU-minutes."]}}